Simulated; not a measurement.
{"formula": "YMgInTe3", "space_group": "Cmcm", "property": "refractive index and optical absorption", "method": {"name": "r²SCAN+rVV10 by independent particles, moved to HSE06's gap, without excitons, local fields, phonons or spin–orbit coupling", "program": "dft", "known_error": "In our tests on 54 crystals with direct gaps over 1.2 eV, it missed the refractive index measured below the gap by 3% on average, while Abbe numbers were about a quarter too high, and absorption near the edge was often only half the measured."}, "notes": ["If p, d or f levels of Te form a band edge, spin–orbit coupling mixes them, which can brighten a weak or forbidden transition, though not one that parity forbids, and can shrink the spread between polarisations.", "The onsets share the error of HSE06's gap. In our tests on 150 semiconductors to which it gave 1 to 4 eV, HSE06 missed the measured gap by 0.3 eV on average, and was up to about 1 eV too narrow in ionic ones.", "Coordinates of k are in the reciprocal axes of the conventional cell.", "The remaining notes are on the crystal's structure and ground state.", "The gap in r²SCAN+rVV10 is typically 20 to 30% too narrow, by our tests."], "caution": "Some of these results are doubtful; see the notes after them.", "structure": {"cell": {"a": 4.444, "b": 14.933, "c": 11.675}, "sites": [["Y", "4a", 0, 0, 0], ["Mg", "4c", 0, 0.4628, 0.25], ["In", "4c", 0, 0.7542, 0.25], ["Te", "4c", 0, 0.0774, 0.25], ["Te", "8f", 0, 0.3616, 0.0539]], "relaxed_in": "r²SCAN+rVV10", "starting_structure": "a calculated one from the Open Quantum Materials Database"}, "values": {"refractive_index_at_long_wavelengths": 2.97, "electronic_permittivity": 8.82, "refractive_index_at_589_nm": 3.49, "refractive_index_at_589_nm_by_polarisation": {"along a": 3.57, "along b": 3.48, "along c": 3.42}, "birefringence_at_long_wavelengths": 0.093, "birefringence_at_589_nm": 0.145, "abbe_number": null, "onset_of_direct_absorption_at_1_per_μm_eV": 2.34, "onset_above_band_gap_eV": 0.72, "onset_of_direct_absorption_at_10_per_μm_eV": 2.67, "direct_absorption_at_589_nm_per_μm": 0.16, "efficiency_of_an_ideal_solar_cell_0.5_μm_thick_by_direct_absorption_percent": 11.6}, "ground_state": {"method": "r²SCAN+rVV10", "program": "dft", "energy_above_hull_meV_per_atom": 65, "magnetic_order": "none"}, "notes_on_the_results": {"notes": ["Every transition is moved up by 0.29 eV, which makes the least direct gap 1.84 eV, as in HSE06. The band gap in HSE06 is 1.63 eV, and without phonons nothing is absorbed between the two.", "The transition across r²SCAN+rVV10's least direct gap, at a point near k = (0, 0.67, 0), is forbidden or nearly so: its Kane energy 2|p|²/m is under 0.01 eV. The first transition at that point whose mean Kane energy is 1 eV or more lies 0.73 eV higher.", "Direct absorption that is under 1 per μm, but can still matter in a thick piece, begins at the least direct gap of 1.84 eV.", "Some polarisation reaches 1 per μm at 2.31 eV, and at 2.41 eV all of them do, a spread of 0.10 eV. By axis, it is first reached at 2.41 eV along a, 2.32 eV along b and 2.31 eV along c.", "Up to 9 eV, the mean ε₂, smoothed by 0.1 eV, has a peak of 16 at 3.8 eV.", "Light of 589 nm lies above the direct gap, so the index there is the real part of a complex one, which we haven't tested and which can change fast with the wavelength. The mean index rises by 0.7074 from 656 to 486 nm, for an Abbe number of 3.5, which doesn't count, since the crystal absorbs at or near those wavelengths.", "Sunlight (AM1.5G) offers 24.7 mA/cm² above the band gap of 1.63 eV, of which a film 500 nm thick on a mirror, with no reflection at its front, absorbs 9.7 by direct transitions. With only the radiative loss of a perfect absorber with that gap, a film's efficiency would be 11.6%.", "Spin–orbit coupling, which is left out, narrows the least direct gap by 0.10 eV, and may move the onsets by as much."]}, "run_times": {"this_property": ["HSE06 single point with band energies (12 atoms, 48 k-points, bands at 2 k-points): 24 s on 32 vCPUs (AMD EPYC).", "r²SCAN+rVV10 single point with independent-particle optics (12 atoms, 81 k-points, 160 bands, k·p interpolation between the k-points): 1.9 min on 4 vCPUs (AMD EPYC).", "r²SCAN+rVV10 single point with independent-particle optics (12 atoms, 81 k-points, 1 k-point for the optics, 34 empty bands): 24 s on 4 vCPUs (AMD EPYC).", "Together these used 22 vCPU-minutes."]}}